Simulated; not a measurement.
{"material": "Y(0001) on BeO(10−10) (wurtzite structure)", "family": "metal films on ceramics with which they would react", "design": {"metal": "Y(0001)", "substrate": "BeO(10-10)"}, "interface": "Y(0001) on BeO(10−10) (wurtzite structure)", "metal_structure": "hcp", "model": "A clean film on a clean face, at 0 K. It is strained to a common cell with at least six of its atoms to a layer, and never to a smaller one or a multiple of that, even where the two lattices match, so it usually meets the face at many different sites. The work of adhesion is the work to part them, or twice the metal's surface energy if that is less. The contact angle follows from it by the Young–Dupré equation.", "method": "r²SCAN+rVV10 with PAW at 450 eV, in the DFT code. The learned potential PET-MAD searched for the face's reconstruction and the film's placing, and DFT relaxed the lowest that it found, with the ceramic's lower half held and the film's outer layers rigid. There is no dipole correction. Each material's crystal and surface energy, and an insulator's band edges, were calculated once beforehand, and aren't among this design's timed runs.", "check_against_measurements": {"summary": "This method failed its check. On 45 pairs that would react, changes in the work of adhesion were 1.3 J/m² from those of liquid drops, mostly read at second hand, where 0.45 was allowed and predicting none gives 0.94. Under half of the large changes had the right sign. The drops' works were divided by 0.78, for temperature. A real drop lies on the products of its reaction, while this film lies on the unreacted crystal. The angle was not scored, and the height and any barrier are unchecked.", "properties": {}}, "known_limit": "The work to part is the strained film's, while the metal's surface energy is the unstrained one. The contact angle, the cap on the work of adhesion and any interface energy therefore mix the two, and may be biased where the strain changes the film's area by over 5%, as it does in this cell. The size of that bias wasn't calculated.", "work_of_adhesion_J_per_m2": 1.08, "work_to_part_J_per_m2": 1.08, "work_to_part_before_sides_relax_J_per_m2": 1.71, "work_to_part_by_PET_MAD_J_per_m2": 0.9, "given_back_as_sides_relax_J_per_m2": {"film": 0.11, "ceramic": 0.52}, "contact_angle_degrees": 96, "metal_surface_energy_J_per_m2": 1.21, "ceramic_surface_energy_mean_of_both_faces_J_per_m2": 1.71, "first_layer_above_highest_ceramic_atom_angstrom": 2.49, "first_layer_to_nearest_ceramic_atom": {"Y–Be": {"least_angstrom": 2.75, "mean_angstrom": 3.08, "film_atoms": 10, "film_atoms_near_the_least": 4, "near_means_within_angstrom": 0.35}, "Y–O": {"least_angstrom": 2.34, "mean_angstrom": 2.97, "film_atoms": 10, "film_atoms_near_the_least": 5, "near_means_within_angstrom": 0.35}}, "in_the_top_angstrom_of_a_cell_of_the_bare_face": "2 O and 2 Be", "area_angstrom2": 105.5, "film_principal_strains": [-0.0366, -0.0596], "angle_as_laid_between_film_shortest_in_plane_bond_and_face_shortest_repeat_degrees": 22.1, "k_mesh": [4, 2, 1], "electron_barrier_with_HSE06_edges_eV": 4.35, "ceramic_HSE06_gap_on_its_mesh_eV": 9.63, "barrier_range_over_the_middle_atoms_eV": 0.62, "barrier_definition": "The bulk's HSE06 conduction edge, lined up on the electrostatic potential at the slab's middle atoms, less the slab's r²SCAN+rVV10 Fermi level. The range is the span of those atoms' line-ups. That span is between single sites of a thin, relaxed slab, and isn't the mean's error. In 173 test designs the innermost atoms alone moved the mean by at most about 0.25 eV.", "bulk_HSE06_and_r2SCAN_edges_seconds_on_16_CPUs": 11, "structure_relaxed_by_PET_MAD": {"cell_angstrom": [[-5.373, 4.362, 0.0], [-8.06, -13.087, 0.0], [0.0, 0.0, 30.027]], "elements": ["Be", "Be", "Be", "Be", "Be", "Be", "Be", "Be", "Be", "O", "O", "O", "O", "O", "O", "O", "O", "O", "Be", "Be", "Be", "Be", "Be", "Be", "Be", "Be", "Be", "O", "O", "O", "O", "O", "O", "O", "O", "O", "Be", "Be", "Be", "Be", "Be", "Be", "Be", "Be", "Be", "O", "O", "O", "O", "O", "O", "O", "O", "O", "Be", "Be", "Be", "Be", "Be", "Be", "Be", "Be", "Be", "O", "O", "O", "O", "O", "O", "O", "O", "O", "Be", "Be", "Be", "Be", "Be", "Be", "Be", "Be", "Be", "O", "O", "O", "O", "O", "O", "O", "O", "O", "Be", "Be", "Be", "Be", "Be", "Be", "Be", "Be", "Be", "O", "O", "O", "O", "O", "O", "O", "O", "O", "Be", "Be", "Be", "Be", "Be", "Be", "Be", "Be", "Be", "O", "O", "O", "O", "O", "O", "O", "O", "O", "Be", "Be", "Be", "Be", "Be", "Be", "Be", "Be", "Be", "O", "O", "O", "O", "O", "O", "O", "O", "O", "Y", "Y", "Y", "Y", "Y", "Y", "Y", "Y", "Y", "Y", "Y", "Y", "Y", "Y", "Y", "Y", "Y", "Y", "Y", "Y", "Y", "Y", "Y", "Y", "Y", "Y", "Y", "Y", "Y", "Y", "Y", "Y", "Y", "Y", "Y", "Y", "Y", "Y", "Y", "Y"], "positions_angstrom": [[-8.06, -9.567, 5.75], [-10.747, -5.204, 5.75], [-5.374, -5.204, 5.75], [-8.06, -5.204, 5.75], [-8.06, -0.842, 5.75], [-2.687, -0.842, 5.75], [-5.374, -0.842, 5.75], [-5.374, 3.52, 5.75], [-10.747, -9.567, 5.75], [-8.061, -6.672, 5.5], [-5.374, -6.672, 5.5], [-5.374, -2.309, 5.5], [-8.061, -2.309, 5.5], [-2.688, -2.309, 5.5], [-2.688, 2.053, 5.5], [-5.374, 2.053, 5.5], [-8.061, -11.034, 5.5], [-10.748, -6.672, 5.5], [-9.404, -7.23, 6.079], [-6.717, -7.23, 6.079], [-6.717, -2.868, 6.079], [-9.404, -2.868, 6.079], [-4.031, -2.868, 6.079], [-4.031, 1.495, 6.079], [-6.717, 1.495, 6.079], [-9.404, -11.592, 6.079], [-12.091, -7.23, 6.079], [-9.404, -4.514, 6.15], [-6.718, -4.514, 6.15], [-6.718, -0.152, 6.15], [-4.031, -4.514, 6.15], [-4.031, -0.152, 6.15], [-12.091, -8.876, 6.15], [-1.344, -0.152, 6.15], [-9.404, -8.876, 6.15], [-6.718, -8.876, 6.15], [-9.404, -8.679, 7.84], [-6.717, -8.679, 7.84], [-6.717, -4.317, 7.84], [-9.404, -4.317, 7.84], [-4.03, -4.317, 7.84], [-4.03, 0.046, 7.84], [-6.717, 0.046, 7.84], [-1.344, 0.046, 7.84], [-12.09, -8.679, 7.84], [-9.404, -7.072, 7.819], [-6.717, -7.072, 7.819], [-6.717, -2.709, 7.819], [-9.404, -2.709, 7.819], [-4.03, -2.709, 7.819], [-4.03, 1.653, 7.819], [-6.717, 1.653, 7.819], [-9.404, -11.434, 7.819], [-12.09, -7.072, 7.819], [-8.06, -6.539, 8.544], [-5.373, -6.539, 8.544], [-5.373, -2.176, 8.544], [-8.06, -2.176, 8.544], [-2.687, -2.176, 8.544], [-10.747, -10.901, 8.544], [-5.373, 2.186, 8.544], [-8.06, -10.901, 8.544], [-10.747, -6.539, 8.544], [-8.06, -4.891, 8.544], [-5.373, -4.891, 8.544], [-5.373, -0.528, 8.544], [-8.06, -0.528, 8.544], [-2.687, -0.528, 8.544], [-10.747, -9.253, 8.544], [-5.373, 3.834, 8.544], [-8.06, -9.253, 8.544], [-10.747, -4.891, 8.544], [-8.057, -8.726, 10.117], [-5.382, -8.731, 10.112], [-5.377, -4.343, 10.11], [-8.065, -4.352, 10.11], [-2.682, -4.351, 10.112], [-2.674, 0.009, 10.106], [-5.382, 0.012, 10.109], [-8.067, -13.078, 10.112], [-10.743, -8.717, 10.1], [-8.063, -7.084, 10.142], [-5.375, -7.083, 10.159], [-5.379, -2.716, 10.141], [-8.062, -2.718, 10.138], [-2.683, -2.718, 10.155], [-2.688, 1.64, 10.154], [-5.371, 1.645, 10.158], [-8.048, -11.449, 10.149], [-10.746, -7.086, 10.152], [-9.405, -6.538, 10.841], [-6.735, -6.503, 10.809], [-6.723, -2.158, 10.835], [-4.016, -6.5, 10.801], [-4.039, -2.163, 10.813], [-4.029, 2.193, 10.842], [-1.337, -2.152, 10.846], [-9.394, -10.913, 10.836], [-6.71, -10.894, 10.858], [-9.407, -4.9, 10.871], [-6.717, -4.882, 10.871], [-6.72, -0.533, 10.871], [-4.034, -4.884, 10.866], [-4.02, -0.532, 10.829], [-12.09, -9.262, 10.855], [-1.34, -0.529, 10.892], [-9.408, -9.273, 10.85], [-6.717, -9.265, 10.894], [-9.412, -9.435, 12.463], [-6.723, -9.433, 12.578], [-6.698, -5.032, 12.526], [-9.424, -5.075, 12.508], [-4.024, -5.028, 12.522], [-4.006, -0.658, 12.424], [-6.727, -0.692, 12.539], [-1.344, -0.683, 12.573], [-12.094, -9.367, 12.45], [-9.403, -6.7, 12.534], [-6.713, -6.684, 12.494], [-6.755, -2.34, 12.518], [-9.39, -2.327, 12.499], [-4.045, -2.304, 12.513], [-4.036, 2.078, 12.593], [-6.727, 2.034, 12.547], [-9.38, -11.079, 12.511], [-12.059, -6.7, 12.572], [-8.04, -7.3, 13.181], [-5.368, -7.367, 12.785], [-5.422, -2.863, 13.203], [-8.076, -2.987, 13.121], [-2.711, -2.972, 12.989], [-2.668, 1.448, 13.174], [-5.393, 1.417, 13.213], [-8.025, -11.634, 13.232], [-10.715, -7.319, 13.207], [-8.078, -4.546, 13.227], [-5.36, -4.461, 13.252], [-5.338, -0.147, 13.143], [-8.07, -0.116, 13.225], [-2.708, -0.118, 13.255], [-10.737, -8.894, 13.224], [-5.355, 4.23, 13.269], [-8.098, -8.866, 13.201], [-10.746, -4.449, 13.231], [-18.344, -12.988, 15.563], [-14.834, -8.03, 15.844], [-17.844, -9.313, 15.235], [-20.903, -10.738, 16.103], [-11.08, -3.32, 15.851], [-14.299, -4.632, 15.39], [-17.509, -5.506, 15.163], [-15.049, -11.588, 16.158], [-13.731, -0.969, 15.484], [-11.555, -6.66, 16.29], [-17.386, -11.193, 18.56], [-13.64, -6.4, 18.799], [-16.974, -7.722, 18.534], [-20.039, -9.068, 18.852], [-17.837, -14.738, 18.675], [-13.139, -3.006, 18.561], [-16.305, -4.337, 18.704], [-14.142, -9.801, 18.763], [-20.519, -12.682, 18.7], [-10.324, -5.07, 18.791], [-18.611, -12.826, 21.685], [-14.849, -8.027, 21.685], [-18.073, -9.336, 21.685], [-21.297, -10.645, 21.685], [-11.088, -3.229, 21.685], [-14.312, -4.538, 21.685], [-17.536, -5.846, 21.685], [-15.387, -11.517, 21.685], [-13.775, -1.048, 21.685], [-11.625, -6.719, 21.685], [-17.357, -11.226, 24.527], [-13.596, -6.428, 24.527], [-16.82, -7.737, 24.527], [-20.044, -9.045, 24.527], [-17.894, -14.716, 24.527], [-13.058, -2.938, 24.527], [-16.282, -4.247, 24.527], [-14.133, -9.918, 24.527], [-20.581, -12.535, 24.527], [-10.372, -5.119, 24.527]]}, "structure_relaxed_by_DFT": {"cell_angstrom": [[-5.373, 4.362, 0.0], [-8.06, -13.087, 0.0], [0.0, 0.0, 30.027]], "elements": ["Be", "Be", "Be", "Be", "Be", "Be", "Be", "Be", "Be", "O", "O", "O", "O", "O", "O", "O", "O", "O", "Be", "Be", "Be", "Be", "Be", "Be", "Be", "Be", "Be", "O", "O", "O", "O", "O", "O", "O", "O", "O", "Be", "Be", "Be", "Be", "Be", "Be", "Be", "Be", "Be", "O", "O", "O", "O", "O", "O", "O", "O", "O", "Be", "Be", "Be", "Be", "Be", "Be", "Be", "Be", "Be", "O", "O", "O", "O", "O", "O", "O", "O", "O", "Be", "Be", "Be", "Be", "Be", "Be", "Be", "Be", "Be", "O", "O", "O", "O", "O", "O", "O", "O", "O", "Be", "Be", "Be", "Be", "Be", "Be", "Be", "Be", "Be", "O", "O", "O", "O", "O", "O", "O", "O", "O", "Be", "Be", "Be", "Be", "Be", "Be", "Be", "Be", "Be", "O", "O", "O", "O", "O", "O", "O", "O", "O", "Be", "Be", "Be", "Be", "Be", "Be", "Be", "Be", "Be", "O", "O", "O", "O", "O", "O", "O", "O", "O", "Y", "Y", "Y", "Y", "Y", "Y", "Y", "Y", "Y", "Y", "Y", "Y", "Y", "Y", "Y", "Y", "Y", "Y", "Y", "Y", "Y", "Y", "Y", "Y", "Y", "Y", "Y", "Y", "Y", "Y", "Y", "Y", "Y", "Y", "Y", "Y", "Y", "Y", "Y", "Y"], "positions_angstrom": [[-8.06, -9.567, 5.75], [-10.747, -5.204, 5.75], [-5.374, -5.204, 5.75], [-8.06, -5.204, 5.75], [-8.06, -0.842, 5.75], [-2.687, -0.842, 5.75], [-5.374, -0.842, 5.75], [-5.374, 3.52, 5.75], [-10.747, -9.567, 5.75], [-8.061, -6.672, 5.5], [-5.374, -6.672, 5.5], [-5.374, -2.309, 5.5], [-8.061, -2.309, 5.5], [-2.688, -2.309, 5.5], [-2.688, 2.053, 5.5], [-5.374, 2.053, 5.5], [-8.061, -11.034, 5.5], [-10.748, -6.672, 5.5], [-9.404, -7.23, 6.079], [-6.717, -7.23, 6.079], [-6.717, -2.868, 6.079], [-9.404, -2.868, 6.079], [-4.031, -2.868, 6.079], [-4.031, 1.495, 6.079], [-6.717, 1.495, 6.079], [-9.404, -11.592, 6.079], [-12.091, -7.23, 6.079], [-9.404, -4.514, 6.15], [-6.718, -4.514, 6.15], [-6.718, -0.152, 6.15], [-4.031, -4.514, 6.15], [-4.031, -0.152, 6.15], [-12.091, -8.876, 6.15], [-1.344, -0.152, 6.15], [-9.404, -8.876, 6.15], [-6.718, -8.876, 6.15], [-9.404, -8.679, 7.84], [-6.717, -8.679, 7.84], [-6.717, -4.317, 7.84], [-9.404, -4.317, 7.84], [-4.03, -4.317, 7.84], [-4.03, 0.046, 7.84], [-6.717, 0.046, 7.84], [-1.344, 0.046, 7.84], [-12.09, -8.679, 7.84], [-9.404, -7.072, 7.819], [-6.717, -7.072, 7.819], [-6.717, -2.709, 7.819], [-9.404, -2.709, 7.819], [-4.03, -2.709, 7.819], [-4.03, 1.653, 7.819], [-6.717, 1.653, 7.819], [-9.404, -11.434, 7.819], [-12.09, -7.072, 7.819], [-8.06, -6.539, 8.544], [-5.373, -6.539, 8.544], [-5.373, -2.176, 8.544], [-8.06, -2.176, 8.544], [-2.687, -2.176, 8.544], [-10.747, -10.901, 8.544], [-5.373, 2.186, 8.544], [-8.06, -10.901, 8.544], [-10.747, -6.539, 8.544], [-8.06, -4.891, 8.544], [-5.373, -4.891, 8.544], [-5.373, -0.528, 8.544], [-8.06, -0.528, 8.544], [-2.687, -0.528, 8.544], [-10.747, -9.253, 8.544], [-5.373, 3.834, 8.544], [-8.06, -9.253, 8.544], [-10.747, -4.891, 8.544], [-8.059, -8.721, 10.143], [-5.384, -8.718, 10.138], [-5.378, -4.346, 10.131], [-8.067, -4.344, 10.135], [-2.683, -4.353, 10.132], [-2.671, 0.011, 10.127], [-5.388, 0.013, 10.129], [-8.066, -13.075, 10.134], [-10.738, -8.715, 10.124], [-8.065, -7.076, 10.124], [-5.38, -7.073, 10.125], [-5.385, -2.71, 10.13], [-8.063, -2.71, 10.117], [-2.683, -2.713, 10.138], [-2.682, 1.642, 10.133], [-5.374, 1.648, 10.14], [-8.053, -11.444, 10.132], [-10.752, -7.077, 10.13], [-9.412, -6.523, 10.834], [-6.726, -6.513, 10.822], [-6.737, -2.163, 10.861], [-4.024, -6.527, 10.826], [-4.042, -2.17, 10.819], [-4.023, 2.177, 10.853], [-1.336, -2.158, 10.864], [-9.39, -10.92, 10.865], [-6.719, -10.893, 10.875], [-9.409, -4.882, 10.856], [-6.721, -4.877, 10.857], [-6.722, -0.526, 10.867], [-4.032, -4.886, 10.844], [-4.027, -0.528, 10.813], [-12.087, -9.263, 10.826], [-1.341, -0.53, 10.878], [-9.405, -9.268, 10.856], [-6.721, -9.254, 10.878], [-9.414, -9.442, 12.51], [-6.718, -9.42, 12.596], [-6.71, -5.027, 12.535], [-9.427, -5.05, 12.539], [-4.025, -5.049, 12.509], [-4.022, -0.648, 12.42], [-6.736, -0.685, 12.577], [-1.339, -0.674, 12.595], [-12.092, -9.374, 12.433], [-9.412, -6.698, 12.472], [-6.716, -6.686, 12.474], [-6.77, -2.331, 12.513], [-9.4, -2.336, 12.469], [-4.052, -2.308, 12.486], [-4.019, 2.054, 12.539], [-6.723, 2.03, 12.545], [-9.375, -11.083, 12.512], [-12.076, -6.693, 12.544], [-8.062, -7.284, 13.079], [-5.368, -7.333, 12.949], [-5.429, -2.893, 13.131], [-8.102, -2.945, 13.245], [-2.713, -2.961, 12.999], [-2.656, 1.442, 13.203], [-5.369, 1.43, 13.213], [-8.032, -11.651, 13.293], [-10.73, -7.317, 13.15], [-8.07, -4.536, 13.224], [-5.353, -4.467, 13.189], [-5.342, -0.143, 13.155], [-8.091, -0.107, 13.217], [-2.726, -0.136, 13.213], [-10.756, -8.879, 13.184], [-5.333, 4.211, 13.206], [-8.093, -8.837, 13.208], [-10.751, -4.467, 13.221], [-18.076, -13.053, 15.453], [-14.812, -7.59, 16.26], [-17.62, -9.243, 15.196], [-20.666, -10.66, 16.26], [-10.816, -3.094, 16.11], [-14.198, -4.469, 15.432], [-17.514, -5.294, 15.168], [-14.787, -11.454, 16.228], [-13.518, -0.732, 15.512], [-11.422, -6.489, 16.229], [-17.306, -11.126, 18.456], [-13.462, -6.313, 18.971], [-16.972, -7.648, 18.644], [-19.934, -8.964, 19.015], [-17.688, -14.658, 18.812], [-12.988, -2.965, 18.64], [-16.184, -4.34, 18.588], [-14.072, -9.684, 18.86], [-20.385, -12.645, 18.834], [-10.134, -5.049, 18.819], [-18.486, -12.773, 21.729], [-14.724, -7.974, 21.729], [-17.948, -9.283, 21.729], [-21.172, -10.592, 21.729], [-10.963, -3.176, 21.729], [-14.187, -4.484, 21.729], [-17.411, -5.793, 21.729], [-15.262, -11.464, 21.729], [-13.65, -0.994, 21.729], [-11.5, -6.666, 21.729], [-17.232, -11.173, 24.571], [-13.47, -6.375, 24.571], [-16.694, -7.683, 24.571], [-19.918, -8.992, 24.571], [-17.769, -14.663, 24.571], [-12.933, -2.885, 24.571], [-16.157, -4.193, 24.571], [-14.008, -9.865, 24.571], [-20.456, -12.482, 24.571], [-10.246, -5.066, 24.571]]}, "notes_on_the_results": {"warnings": ["By PET-MAD's energies of known phases, these two would react, by 0.20 eV an atom. This is their contact before any new phase has grown."]}, "run_times": ["search of a film's placings with PET-MAD (184 atoms): 185 s on 16 vCPUs (AMD EPYC).", "r²SCAN+rVV10 relaxation of a slab, 5 runs (40 to 184 atoms): 30 to 1,064 s each on 16 vCPUs (AMD EPYC, Intel Xeon).", "r²SCAN+rVV10 levels of a slab (184 atoms): 123 s on 16 vCPUs (Intel Xeon)."]}